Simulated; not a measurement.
{"formula": "Zn4TeSe2S", "space_group": "I-42m", "property": "second-order optical susceptibility", "method": {"name": "r²SCAN perturbation theory to third order, for the electrons at low frequency with the ions held", "program": "The DFT code, with our own scripts for the figures over directions", "known_error": "In our tests on 17 crystals with gaps over 1.5 eV in r²SCAN, a main entry was typically 15% from the one measured with infrared light and at worst 3 times it, in NaNO₂, and small entries were far rougher."}, "notes": ["The response has local fields but no excitons, and keeps r²SCAN's own gap, which is about 1.9 eV on its k-mesh, though a mesh can miss the band edges.", "d is half of χ⁽²⁾, in Voigt's notation with x, y and z along a, b and c. Symmetry, and Kleinman's at low frequency, gives the entries that aren't listed, and all change sign in the inverted crystal.", "A powder's d is Kurtz and Perry's root mean square over orientations, which ignores phase matching. The largest d is a size, without its sign.", "A direction in square brackets is a lattice vector's.", "The values leave out spin–orbit coupling.", "The remaining notes are on the crystal's structure and ground state.", "The gap in r²SCAN is typically 20 to 30% too narrow, by our tests.", "With spin–orbit coupling a gap in r²SCAN is usually too narrow, so it needn't be nearer the real one than the gap without."], "values": {"powder_d_pm_per_V": 20.6, "largest_d_with_pump_and_harmonic_polarised_alike_pm_per_V": 28.1, "light_polarised_for_that_d": "along [221]", "d_pm_per_V": {"d14": 24.3}, "refractive_indices_for_light_polarised": {"across c": 2.562, "along c": 2.574}, "miller_ratio_pm_per_V": 0.118}, "structure": {"cell": {"a": 5.711, "c": 11.396}, "sites": [["Zn", "8i", 0.2302, 0.2302, 0.3737], ["Te", "2a", 0, 0, 0], ["Se", "4d", 0, 0.5, 0.25], ["S", "2b", 0, 0, 0.5]], "relaxed_in": "r²SCAN", "starting_structure": "a calculated one from the Alexandria database"}, "ground_state": {"method": "r²SCAN", "program": "dft", "energy_above_hull_meV_per_atom": 22, "magnetic_order": "none"}, "notes_on_the_results": {"notes": ["Miller's ratio is the powder's d over the cube of the mean linear susceptibility. The run bounds its own numerical error at 0.03 pm/V in an entry of d."]}, "run_times": {"this_property": ["r²SCAN DFPT Raman tensors and χ⁽²⁾ with their ground state (8 atoms, 4×4×4 k-mesh, 9×9×9 k-mesh for the density and further k-points of its own for the field's response): 3.1 min on 16 vCPUs (AMD EPYC)."]}}